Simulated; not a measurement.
{"formula": "ZrCo6Si4", "space_group": "P-6m2", "property": "relaxed structure and formation energy", "method": {"name": "r²SCAN", "program": "dft", "known_error": "On magnetic metals in our tests, it missed measured formation enthalpies by 0.08 eV per atom and volumes by 2% on average. Its competing phases and elements may have used any of our builds. Put on one zero, their energies agreed within 0.13 meV per atom in nine of ten, but about one magnetic run in fifty ended in another state."}, "notes": ["A learned potential took the relaxation's first steps, and DFT finished it. No distortion of lower symmetry was looked for, except any that an order of spins or orbitals brings, so the crystal may be unstable against one.", "The hull is built from a list of measured and predicted phases of these elements, in the same method. Most of those were relaxed by a learned potential and then loosely by DFT, which in a few left the potential's cell as it was.", "In our tests the cohesive energies of 22 transition metals missed by 0.4 eV per atom on average, and a compound carries its elements' errors in proportion.", "The states at the Fermi level are averaged over about 0.1 eV.", "A label such as Co1 counts that element's sites, in the structure's order.", "The formation energy is relative to ω-Zr (lower in r²SCAN than its usual form), ferromagnetic fcc Co (lower in r²SCAN than its usual form) and diamond Si.", "Our list of phases has no other structure of this formula, so none was compared.", "r²SCAN puts the magnetic metals Cr, Fe and Co too low in energy beside many of their compounds, so one that has been made can seem unstable, most of all where that element is among its competing phases. In our tests, the formation energies of CoSb, Co₂P, Zr₂Co, HfCo₂, FeGe, FeSi and Cr₃Si lay about 0.1 to 0.2 eV per atom above measured ones, but those of Pt's alloys with Cr or Fe (CrPt₃, FePt, FePt₃ and Fe₃Pt) lay about as far below.", "r²SCAN can give a metal moments that are too large, or that the real one lacks, and can choose the wrong order."], "structure": {"cell": {"a": 6.477, "c": 3.554}, "sites": [["Zr", "1a", 0, 0, 0], ["Co", "3j", 0.534, 0.466, 0], ["Co", "3k", 0.2034, 0.7966, 0.5], ["Si", "1c", "1/3", "2/3", 0], ["Si", "3k", 0.8022, 0.1978, 0.5]], "relaxed_in": "r²SCAN", "before_relaxation": {"source": "a guess, made by putting other elements into another crystal's structure, and relaxing or resizing it with learned potentials", "space_group": "P-6m2", "cell": {"a": 6.491, "c": 3.537}, "sites": [["Zr", "1a", 0, 0, 0], ["Co", "3j", 0.5336, 0.4664, 0], ["Co", "3k", 0.2022, 0.7978, 0.5], ["Si", "1c", "1/3", "2/3", 0], ["Si", "3k", 0.803, 0.197, 0.5]]}}, "values": {"formation_energy_eV_per_atom": -0.523, "energy_above_hull_meV_per_atom": 0, "cohesive_energy_eV_per_atom": 5.32, "band_gap_eV": 0.0, "states_at_fermi_level_per_eV_per_atom": 0.44, "unenhanced_sommerfeld_coefficient_mJ_per_K2_per_mol_of_atoms": 1.04, "density_g_per_cm3": 7.17, "volume_Å3_per_atom": 11.74, "magnetic_order": "antiferromagnetic", "kind_of_order_is_decided_in_this_method": true, "net_moment_μB_per_formula_unit": 0.0, "dimensions_of_bonding": 3, "is_polar": false, "nearest_neighbours_Å": {"Co–Si": 2.25, "Zr–Si": 2.84}, "neighbours": {"Zr": "6 Si at 2.84 Å, 12 Co (6 at 2.89 and 6 at 3.26 Å) and 2 Zr at 3.55 Å", "Co1": "5 Si (1 at 2.25 and 4 at 2.33 Å), 6 Co (2 at 2.58 and 4 at 2.66 Å) and 2 Zr at 3.26 Å", "Co2": "4 Si (2 at 2.25 and 2 at 2.30 Å), 6 Co (2 at 2.53 and 4 at 2.66 Å) and 2 Zr at 2.89 Å [distorted cuboctahedron]", "Si1": "9 Co (3 at 2.25 and 6 at 2.30 Å) [tricapped trigonal prism]", "Si2": "6 Co (2 at 2.25 and 4 at 2.33 Å), 2 Si at 2.63 Å and 2 Zr at 2.84 Å"}, "lowest_mixture_of_other_formulas": [{"formula": "ZrCo2Si2", "space_group": "I4/mmm", "share_of_atoms": 0.455, "formation_energy_eV_per_atom": -0.744, "structure_is_from": "the Materials Project"}, {"formula": "Co3Si", "space_group": "Fm-3m", "share_of_atoms": 0.364, "formation_energy_eV_per_atom": -0.24, "structure_is_by_analogy": true}, {"formula": "CoSi", "space_group": "P2_13", "share_of_atoms": 0.182, "formation_energy_eV_per_atom": -0.479, "structure_is_from": "the Materials Project"}], "energy_above_that_mixture_meV_per_atom": -10}, "notes_on_the_results": {"notes": ["The relaxed crystal is itself among the listed phases, one built by analogy with a form of ZrCo₆As₄."]}, "run_times": {"relaxation_and_ground_state": ["The learned potential PET-OMat, first guess at the structure, which DFT may not use (11 atoms): 12 s on 4 vCPUs (AMD EPYC).", "r²SCAN single point, 5 runs (11 atoms): from 12 s (396 k-points, light settings) to 29 s (396 k-points, spin-polarised, light settings) on 4 vCPUs (AMD EPYC), summing to 1.9 min.", "r²SCAN single point, 11 runs (spin-polarised): from 13 s (11 atoms, 396 k-points, light settings) to 34 s (22 atoms, 448 k-points) on 16 vCPUs (AMD EPYC), summing to 3.7 min.", "r²SCAN relaxation, 2 runs (spin-polarised): 15 s (11 atoms, 396 k-points, 6 steps) and 41 s (22 atoms, 6×6×6 k-mesh, 5 steps) on 16 vCPUs (AMD EPYC).", "r²SCAN single point, 3 runs (11 atoms, 396 k-points, spin-polarised, light settings): 73 s to 2.5 min each on 16 vCPUs (AMD EPYC), summing to 4.9 min.", "r²SCAN single point with band energies (22 atoms, 448 k-points, bands at 92 k-points, spin-polarised): 58 s on 16 vCPUs (AMD EPYC).", "Together these used 2.9 vCPU-hours."]}}